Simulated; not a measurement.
{"formula": "Tl2FeSnF6", "space_group": "Pmmn", "property": "orbital make-up of the electronic states", "method": {"name": "r²SCAN+U (U = 2.5 eV on Fe), with Löwdin's projections of the states", "program": "our DFT code", "known_error": "In our tests on eleven compounds of Cr to Ni, VASP's U, which acts on other orbitals than our DFT code's, gave the d states 1 to 9 points more of the valence edge, in one made the lowest empty state another band's, and moved the d states' centre up by up to 0.4 eV and the anion's p down by up to 0.6 in the five where those were compared, while another choice of orbitals often changes a share by 10 to 60% of itself."}, "notes": ["Our DFT code projects the states on free atoms' orbitals, made orthogonal by Löwdin's method, and our own script averages over energy, so counts and shares are approximate.", "A shell's centre is the mean energy of the middle 80% of its filled states, over all its element's atoms, and its marks are the means around their 10% and 90% points. Its count includes its share of the bonds, so a formally empty shell has one too.", "What a shell has below the lowest energy that is counted, as in the 2s bands of N, O and F, is left out, so its count can be short.", "Energies are from the valence-band top, and states are counted down to −12 eV, or −17 for Tl 6s and Sn 5s. A shell may have gaps between its marks, so its centre is a mean and needn't be a level. Weight in a distant band can pull a mark far out, and the centre too.", "The U lowers the filled states of the shell that it acts on and raises the empty ones, so these figures depend on its size.", "The shares of the highest filled and the lowest empty state are means over any states that are degenerate with them. Those within 0.3 eV can differ, since a flatter band nearby can outweigh that state.", "The rest of the states lies in shells that aren't named, such as most elements' outer s, or in no orbital, as between the atoms. Most metals' empty p shells aren't projected on, so their neighbours' counts and shares take in part of that weight.", "These states are calculated without spin–orbit coupling, which would split Sn 5p and Tl 6p.", "The remaining notes are on the crystal's structure and ground state.", "In our tests on five chlorides and bromides, the gap in r²SCAN with a U was up to 1.5 eV too narrow. We have tested no fluoride, whose gap may be several eV too narrow.", "With spin–orbit coupling a gap in r²SCAN+U is usually too narrow, so it needn't be nearer the real one than the gap without.", "r²SCAN+U can choose the wrong magnetic order, or give one to a crystal that really has none."], "caution": "The crystal's structure or ground state is in some doubt; see the notes after the results.", "structure": {"origin_choice": 2, "cell": {"a": 6.039, "b": 8.486, "c": 7.052}, "sites": [["Tl", "4e", 0.25, 0.5231, 0.2639], ["Fe", "2a", 0.25, 0.25, 0.8148], ["Sn", "2b", 0.25, 0.75, 0.7689], ["F", "4e", 0.25, 0.0032, 0.8535], ["F", "4f", -0.008, 0.25, 0.0185], ["F", "4f", 0.0075, 0.25, 0.6206]], "relaxed_in": "r²SCAN+U (U = 2.5 eV on Fe)", "starting_structure": "a calculated one from the Alexandria database"}, "values": {"filled_shells": {"Tl 6s": {"electrons_per_atom": 1.9, "centre_eV": -4.58, "lower_mark_eV": -6.8, "upper_mark_eV": -2.7}, "Tl 6p": {"electrons_per_atom": 0.5, "centre_eV": -4.85, "lower_mark_eV": -6.6, "upper_mark_eV": -2.5}, "Fe 3d": {"electrons_per_atom": 6.1, "centre_eV": -3.35, "lower_mark_eV": -6.5, "upper_mark_eV": -0.3}, "Sn 5s": {"electrons_per_atom": 1.6, "centre_eV": -4.7, "lower_mark_eV": -8.8, "upper_mark_eV": -1.5}, "Sn 5p": {"electrons_per_atom": 0.9, "centre_eV": -5.06, "lower_mark_eV": -7.1, "upper_mark_eV": -1.6}, "F 2p": {"electrons_per_atom": 5.7, "centre_eV": -5.14, "lower_mark_eV": -7.0, "upper_mark_eV": -3.4}}, "shares_within_0.3_eV_of_the_valence_band_top_percent": {"Fe 3d": 92, "F 2p": 8}, "shares_within_0.3_eV_of_the_conduction_band_bottom_percent": {"Tl 6p": 57, "Sn 5p": 22, "F 2p": 8, "Tl 6s": 3, "Fe 3d": 1, "the rest": 9}, "shares_of_the_highest_filled_state_percent": {"Fe 3d": 92, "F 2p": 8}, "shares_of_the_lowest_empty_state_percent": {"Tl 6p": 57, "Sn 5p": 22, "F 2p": 9, "Tl 6s": 2, "Fe 3d": 1, "the rest": 10}}, "ground_state": {"method": "r²SCAN+U", "program": "our DFT code", "energy_above_hull_meV_per_atom": 62, "magnetic_order": "antiferromagnetic"}, "notes_on_the_results": {"notes": ["The remaining notes are on the crystal's structure and ground state.", "The crystal's relaxation moved far from the starting structure.", "The electrons with a U may settle in several states, and this is the lowest that a search found in this cell.", "The ground state's band edges weren't searched for again with spin–orbit coupling, so its gap with that may be too wide."]}, "run_times": {"this_property": ["Our DFT code, r²SCAN+U single point with density of states (40 atoms, 36 k-points, 225-point k-mesh for the density of states, spin-polarised): 5.9 min on 16 vCPUs (Intel Xeon)."]}}